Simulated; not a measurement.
{"formula": "Li3GaGeO5", "space_group": "Pna2_1", "property": "band gap", "method": {"name": "HSE06, without phonons or spin–orbit coupling, but for the values that name the coupling", "program": "dft", "known_error": "In our tests on crystals other than halides to which it gave 4 to 6 eV, HSE06 missed 14 measured band gaps by 0.4 eV on average, nearly always too narrow, and 28 edges of absorption by as much, either way."}, "values": {"band_gap_eV": 5.29, "gap_type": "direct", "valence_top_at": "Γ", "conduction_bottom_at": "Γ", "least_direct_gap_eV": 5.29, "band_gap_with_spin_orbit_eV": 5.29}, "structure": {"cell": {"a": 5.448, "b": 15.779, "c": 4.932}, "sites": [["Li", "4a", 0.161, 0.0045, 0], ["Li", "4a", 0.1705, 0.1969, 0.0028], ["Li", "4a", 0.1758, 0.5967, 0.0028], ["Ga", "4a", 0.1699, 0.7993, 0.0033], ["Ge", "4a", 0.1608, 0.4035, 0.9977], ["O", "4a", 0.1416, 0.6021, 0.3948], ["O", "4a", 0.1531, 0.2052, 0.4007], ["O", "4a", 0.1795, 0.9919, 0.3932], ["O", "4a", 0.1792, 0.3946, 0.3606], ["O", "4a", 0.183, 0.8089, 0.3808]], "relaxed_in": "r²SCAN", "starting_structure": "a calculated one from the Materials Project"}, "ground_state": {"method": "r²SCAN", "program": "dft", "energy_above_hull_meV_per_atom": 0, "band_gap_eV": 4.14, "magnetic_order": "none"}, "notes_on_the_results": {"notes": ["Spin–orbit coupling doesn't change the gap in r²SCAN on this structure, and so is taken not to change HSE06's."]}, "run_times": {"this_property": ["HSE06 single point with band energies (40 atoms, 12 k-points, bands at 8 k-points): 40 s on 16 vCPUs (AMD EPYC).", "r²SCAN+SOC single point with band energies (40 atoms, 24 k-points, with a search for the band edges over many further k-points): 2.5 min on 16 vCPUs (AMD EPYC).", "Together these used 51 vCPU-minutes.", "Of these, the runs added for a study of the band edges with spin–orbit coupling (methods run: r²SCAN+SOC) used 41 vCPU-minutes.", "A calculation may also rest on runs that weren't added for it."]}}